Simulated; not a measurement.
{"molecule": "W(OMe)", "what": "The cross section and rate for the ionisation of methoxotungsten by electrons, with its polarisability, in the gas", "formula": "CH3OW", "ligands": {"OMe": "methoxo"}, "about": "Each species is calculated as one molecule in vacuum, in its lowest form found. Molecules are chosen to fill series, and some have never been made.", "series": ["The ions of M(OMe), in the gas", "The ions of WX, in the gas", "The ions of WOₙ(OMe), in the gas", "The ions of W(OMe)ₙ, in the gas"], "method": {"structure": "The lowest form found of the neutral, a quartet, from starts that the learned potential OrbMol-v2 proposed. It was relaxed in ωB97X-D3(BJ), in PySCF.", "cross_section": "The binary-encounter-Bethe (BEB) model of Kim and Rudd (Phys. Rev. A 50, 3954), a formula with no fitted constant, on the binding and kinetic energies of Hartree–Fock orbitals from PySCF 2.15.1. Those are in def2-TZVP. The level with the largest share (86%) of the orbital that ωB97X-D3(BJ)'s ion lacks is moved to ωB97M-V's vertical ionisation energy, as is any that lies above that, and the others keep Hartree–Fock's energies, which are often too deep. The rates depend strongly on those levels, so they're rougher than the peak. It's the total over all the ions that a collision gives, but leaves out excitation followed by autoionisation. Orbitals of like energies are listed together. Atoms beyond Ne have that basis uncontracted, and SBKJC core potentials, after Huo and Kim (Chem. Phys. Lett. 319, 576). Ionisation from those cores is left out.", "on_G₀W₀'s_levels": "The same sum, on ωB97X-D3(BJ)'s orbitals in that basis, with their binding energies from PySCF's G₀W₀ (density-fitted, by analytic continuation), and with no level moved. Each estimates a band of the photoelectron spectrum, without spin–orbit coupling, though beyond about 20 eV a real band often breaks up into satellites. Levels that DFT puts deeper than 40 eV only keep DFT's energies, and are marked so. A level's make-up is Löwdin's, in the free atoms' orbitals. Each spin has levels of its own, which only roughly stand for the ion's multiplets.", "dipole_and_polarisability": "ωB97M-V without its VV10 term, in PySCF, with all electrons in x2c-TZVPPall and diffuse functions. The polarisability is the electronic part alone, from the dipole in small static fields."}, "checks_against_measurements": ["On 1 measured peak cross section of a transition metal's compound, BEB on Hartree–Fock's levels is off by 0.30 Å² (2.0%), but that is too few to judge. BEB on G₀W₀'s levels is off by 9.7%.", "The rates, and the cross sections away from the peak, aren't checked.", "On 23 measured first photoelectron bands of transition metals' compounds (mostly closed shells), G₀W₀ is off by a mean of 0.25 eV (2.6%) and at most 0.7 eV, which passes the limit of 5% that was set beforehand. Their deeper levels aren't checked.", "On 16 measured polarisabilities (of hydrides, halides, three metallocenes and OsO4), ωB97M-V is off by a mean of 0.31 Å³ (3.6%), which passes the limit of 6% that was set beforehand, as do its trends. It had no case like this one, so this counts as unchecked."], "doubts": ["Some of these results are doubtful; see the notes after them."], "vertical_ionisation_energy_eV": {"ωB97M-V": 7.25, "PBE0-D3(BJ)": 6.87, "r²SCAN-D4": 6.73, "B2GP-PLYP-D3(BJ)": 7.06, "CCSD(T)": 7.16}, "Hartree–Fock_orbitals_[binding_eV,kinetic_eV,electrons]": [[6.0, 9.7, 1, "moved to the ionisation energy"], [8.8, 24.6, 1], [9.8, 50.7, 1], [10.5, 45.3, 2], [12.7, 48.2, 1], [13.3, 50.2, 2], [13.7, 47.7, 1], [16.9, 46.2, 1], [17.2, 32.9, 1], [17.3, 47.0, 1], [17.5, 36.3, 1], [17.9, 42.7, 2], [25.3, 43.6, 2], [36.3, 72.3, 2], [50.2, 51.2, 2], [52.2, 49.8, 1], [56.2, 49.2, 3], [92.0, 37.1, 1], [95.5, 36.1, 1], [307.1, 436.0, 2], [559.8, 794.4, 2]], "BEB_cross_section_Å²": {"8 eV": 0.2, "10 eV": 0.859, "12 eV": 1.73, "15 eV": 3.05, "20 eV": 5.03, "30 eV": 7.66, "50 eV": 9.52, "70 eV": 9.83, "100 eV": 9.47, "200 eV": 7.51, "500 eV": 4.44, "1000 eV": 2.71}, "its_peak": {"eV": 69, "Å²": 9.83}, "BEB_rate_coefficient_for_Maxwellian_electrons_m³_per_s": {"kT = 2 eV": {"value": 9.6e-16, "with_the_methods'_highest_and_lowest_ionisation_energies": [9.6e-16, 1.3e-15]}, "kT = 3 eV": {"value": 4.9e-15, "with_the_methods'_highest_and_lowest_ionisation_energies": [4.9e-15, 6e-15]}, "kT = 5 eV": {"value": 2.2e-14, "with_the_methods'_highest_and_lowest_ionisation_energies": [2.2e-14, 2.5e-14]}, "kT = 10 eV": {"value": 8.6e-14, "with_the_methods'_highest_and_lowest_ionisation_energies": [8.6e-14, 9.2e-14]}}, "on_G₀W₀'s_levels": {"G₀W₀_levels_[binding_eV,kinetic_eV,electrons,make-up]": [[6.6, 14.5, 1, "84% W 6s"], [7.9, 31.1, 1, "46% W 6s, 41% W 5d"], [8.1, 38.2, 1, "66% W 5d, 28% W 6s"], [8.1, 43.7, 2, "98% W 5d"], [12.0, 52.0, 3, "58% O 2p"], [12.4, 51.5, 1, "49% O 2p"], [15.8, 42.9, 2, "40% O 2p, 34% C 2p"], [16.1, 34.2, 2, "46% C 2p, 26% O 2p"], [16.5, 46.0, 2, "42% O 2p, 32% C 2p"], [22.7, 45.8, 2, "38% C 2s, 31% H 1s"], [30.9, 72.7, 2, "66% O 2s"], [46.8, 50.8, 2, "100% W 5p", "DFT's"], [48.3, 49.8, 1, "96% W 5p", "DFT's"], [49.5, 49.8, 3, "99% W 5p", "DFT's"], [84.2, 37.2, 2, "99% W 5s", "DFT's"], [281.2, 435.6, 2, "99% C 1s", "DFT's"], [523.9, 793.8, 2, "100% O 1s", "DFT's"]], "BEB_cross_section_Å²": {"8 eV": 0.426, "10 eV": 1.73, "12 eV": 2.9, "15 eV": 4.6, "20 eV": 7.01, "30 eV": 9.93, "50 eV": 11.8, "70 eV": 12.0, "100 eV": 11.4, "200 eV": 8.92, "500 eV": 5.2, "1000 eV": 3.15}, "its_peak": {"eV": 64, "Å²": 12.1}, "BEB_rate_coefficient_for_Maxwellian_electrons_m³_per_s": {"kT = 2 eV": 1.8e-15, "kT = 3 eV": 8.2e-15, "kT = 5 eV": 3.3e-14, "kT = 10 eV": 1.2e-13}, "agreement": "Its first level, at 6.57 eV, is 7% below ωB97M-V's vertical ionisation energy without its spin–orbit shift. Its peak is 23% above that on Hartree–Fock's levels, and its rate at kT = 3 eV is 65% above theirs."}, "in_ωB97M-V": {"dipole_moment_D": 1.38, "mean_polarisability_Å³": 13.1}, "atoms_in_ωB97X-D3(BJ)_Å": "W 0.000 0.000 0.000; C -0.403 1.736 -2.335; O -0.805 1.262 -1.051; H -0.221 2.810 -2.262; H 0.504 1.237 -2.684; H -1.215 1.548 -3.039", "notes_on_the_results": {"doubts": ["The methods disagree on the spin of W(OMe): the sextet is lower in PBE0-D3(BJ) and r²SCAN-D4, by up to 0.33 eV. The relaxed W(OMe) is taken as the quartet in every method."]}, "run_times": ["ωB97X-D3(BJ) relaxations of a neutral species, with its vibrations, and its single points in four functionals and with spin–orbit coupling, and its ions at that structure, its Hartree–Fock orbitals and its dipole in small fields, in PySCF (6 atoms): 1,200 s on 4 vCPUs (AMD EPYC).", "ωB97X-D3(BJ) single points of a neutral and its cation, with the neutral's Hartree–Fock orbitals and G0W0 levels, in PySCF (6 atoms): 33 s on 4 vCPUs (Intel Xeon)."]}